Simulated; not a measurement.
{"series": "A free film of ZrO2, 6 layers of cations thick, with 4 in each, at its crystal's own lattice, doped with 1 × (1 Ba for Zr and 1 O vacancy) in the cell", "what_changes": "the phase and its face", "about": "These values are gathered from the members' own records, and the series may have further members that aren't given here. A pair of members is compared in the methods that have both. The methods disagree on it if two put it in opposite orders, each by more than any stated margin, and it's otherwise too close to tell if one is within that margin. Signs are counted likewise. A percentage is null where the mean size is within the margin. Agreement between methods doesn't show that they're right.", "quantities": [{"quantity": "the segregation energy from the middle to the top layer, in eV for each atom of the first-named dopant", "methods_and_checks": ["Single points, in VASP unless another code is named, on r²SCAN+rVV10 structures that the learned potential PET-MAD searched, at 0 K with static nuclei. One-shot HSE06 is HSE06's energy and levels on r²SCAN+rVV10's orbitals, without self-consistency. Each member is in the lowest form that was found to keep its phase and its dopants' depth, and their sites in those needn't be alike. r²SCAN+rVV10's segregation energies, against 4 estimated from annealed surfaces (Y in ZrO2 and Al2O3, Ca in MgO and Mg in Al2O3): 143% off on average (our mark is 50%), and 3 are too large in size; 4 of 4 have the right sign. This missed our marks. Their trends across dopants, and the solution energies, are unchecked. A search with twice the effort, from another seed, found a lower form, by over 0.05 eV a cell, in 3 of 35 of the dopants' depths that keep their phase. The largest gain was 1.05 eV a cell, or 70% of their mean solution energy."], "members": [{"member": "monoclinic (P2₁/c), (-111)", "r²SCAN+rVV10": -2.892, "r²SCAN": -2.892, "PBEsol": -2.743, "LDA": -2.81, "one-shot HSE06": -2.975}, {"member": "monoclinic (P2₁/c), (001)", "note": "Its record lists doubts. With the dopants in the second layer, the O vacancy has ended at or partly at the top face, so the values there include its own segregation.", "r²SCAN+rVV10": -2.906, "r²SCAN": -2.908, "PBEsol": -2.648, "LDA": -2.784, "one-shot HSE06": -2.901}, {"member": "polar orthorhombic (Pca2₁), (001), with 2 × (OH⁻ added on the polarisation's positive face and H⁺ added on its negative one)", "note": "Its record lists doubts. Its top is the polarisation's negative face.", "r²SCAN+rVV10": -2.472, "r²SCAN": -2.416, "PBEsol": -2.218, "LDA": -2.319, "one-shot HSE06": -2.363}, {"member": "polar orthorhombic (Pca2₁), (100)", "note": "Its record lists doubts.", "r²SCAN+rVV10": -2.677, "r²SCAN": -2.597, "PBEsol": -2.459, "LDA": -2.693, "one-shot HSE06": -2.669}, {"member": "tetragonal (P4₂/nmc), (101)", "note": "The film leaves its phase with the dopants in the middle, so no value here counts from that. The undoped film may have such a lower form too, whether or not its own record has found one, so this doesn't show that the dopants cause it."}], "agreement": {"margin": 0.03, "all methods": {"on_each_member's_sign": {"agree": 4, "disagree": 0}, "on_each_pair's_order": {"agree": 5, "disagree": 0, "too_close_to_tell": 1}}, "r²SCAN against r²SCAN+rVV10": {"on_each_member's_sign": {"agree": 4, "disagree": 0}, "on_each_pair's_order": {"agree": 5, "disagree": 0, "too_close_to_tell": 1}, "mean_difference": 0.0335, "mean_absolute_difference_as_percent_of_the_mean_size": 1.3, "mean_absolute_difference_in_changes_between_members_as_percent_of_their_mean_size": 19.9}, "PBEsol against r²SCAN+rVV10": {"on_each_member's_sign": {"agree": 4, "disagree": 0}, "on_each_pair's_order": {"agree": 5, "disagree": 0, "too_close_to_tell": 1}, "mean_difference": 0.22, "mean_absolute_difference_as_percent_of_the_mean_size": 8.0, "mean_absolute_difference_in_changes_between_members_as_percent_of_their_mean_size": 23.9}, "LDA against r²SCAN+rVV10": {"on_each_member's_sign": {"agree": 4, "disagree": 0}, "on_each_pair's_order": {"agree": 5, "disagree": 0, "too_close_to_tell": 1}, "mean_difference": 0.0853, "mean_absolute_difference_as_percent_of_the_mean_size": 3.4, "mean_absolute_difference_in_changes_between_members_as_percent_of_their_mean_size": 36.1}, "one-shot HSE06 against r²SCAN+rVV10": {"on_each_member's_sign": {"agree": 4, "disagree": 0}, "on_each_pair's_order": {"agree": 5, "disagree": 0, "too_close_to_tell": 1}, "mean_difference": 0.00975, "mean_absolute_difference_as_percent_of_the_mean_size": 1.9, "mean_absolute_difference_in_changes_between_members_as_percent_of_their_mean_size": 38.2}}}, {"quantity": "the segregation energy from the middle to the second layer, in eV for each atom of the first-named dopant", "methods_and_checks": ["Single points, in VASP unless another code is named, on r²SCAN+rVV10 structures that the learned potential PET-MAD searched, at 0 K with static nuclei. One-shot HSE06 is HSE06's energy and levels on r²SCAN+rVV10's orbitals, without self-consistency. Each member is in the lowest form that was found to keep its phase and its dopants' depth, and their sites in those needn't be alike. r²SCAN+rVV10's segregation energies, against 4 estimated from annealed surfaces (Y in ZrO2 and Al2O3, Ca in MgO and Mg in Al2O3): 143% off on average (our mark is 50%), and 3 are too large in size; 4 of 4 have the right sign. This missed our marks. Their trends across dopants, and the solution energies, are unchecked. A search with twice the effort, from another seed, found a lower form, by over 0.05 eV a cell, in 3 of 35 of the dopants' depths that keep their phase. The largest gain was 1.05 eV a cell, or 70% of their mean solution energy."], "members": [{"member": "monoclinic (P2₁/c), (-111)", "r²SCAN+rVV10": -0.346, "r²SCAN": -0.306, "PBEsol": -0.308, "LDA": -0.327, "one-shot HSE06": -0.27}, {"member": "monoclinic (P2₁/c), (001)", "note": "Its record lists doubts. With the dopants in the second layer, the O vacancy has ended at or partly at the top face, so the values there include its own segregation.", "r²SCAN+rVV10": -0.809, "r²SCAN": -0.866, "PBEsol": -0.735, "LDA": -0.607, "one-shot HSE06": -0.911}, {"member": "polar orthorhombic (Pca2₁), (100)", "note": "Its record lists doubts.", "r²SCAN+rVV10": -0.614, "r²SCAN": -0.636, "PBEsol": -0.778, "LDA": -0.855, "one-shot HSE06": -0.873}, {"member": "tetragonal (P4₂/nmc), (101)", "note": "The film leaves its phase with the dopants in the middle, so no value here counts from that. The undoped film may have such a lower form too, whether or not its own record has found one, so this doesn't show that the dopants cause it."}], "agreement": {"margin": 0.03, "all methods": {"on_each_member's_sign": {"agree": 3, "disagree": 0}, "on_each_pair's_order": {"agree": 2, "disagree": 1}}, "r²SCAN against r²SCAN+rVV10": {"on_each_member's_sign": {"agree": 3, "disagree": 0}, "on_each_pair's_order": {"agree": 3, "disagree": 0}, "mean_difference": -0.013, "mean_absolute_difference_as_percent_of_the_mean_size": 6.7, "mean_absolute_difference_in_changes_between_members_as_percent_of_their_mean_size": 21.0}, "PBEsol against r²SCAN+rVV10": {"on_each_member's_sign": {"agree": 3, "disagree": 0}, "on_each_pair's_order": {"agree": 2, "disagree": 1}, "mean_difference": -0.0173, "mean_absolute_difference_as_percent_of_the_mean_size": 15.6, "mean_absolute_difference_in_changes_between_members_as_percent_of_their_mean_size": 51.4}, "LDA against r²SCAN+rVV10": {"on_each_member's_sign": {"agree": 3, "disagree": 0}, "on_each_pair's_order": {"agree": 2, "disagree": 1}, "mean_difference": -0.00667, "mean_absolute_difference_as_percent_of_the_mean_size": 26.1, "mean_absolute_difference_in_changes_between_members_as_percent_of_their_mean_size": 95.7}, "one-shot HSE06 against r²SCAN+rVV10": {"on_each_member's_sign": {"agree": 3, "disagree": 0}, "on_each_pair's_order": {"agree": 3, "disagree": 0}, "mean_difference": -0.095, "mean_absolute_difference_as_percent_of_the_mean_size": 24.7, "mean_absolute_difference_in_changes_between_members_as_percent_of_their_mean_size": 72.4}}}, {"quantity": "the segregation energy from the second to the top layer, in eV for each atom of the first-named dopant", "methods_and_checks": ["Single points, in VASP unless another code is named, on r²SCAN+rVV10 structures that the learned potential PET-MAD searched, at 0 K with static nuclei. One-shot HSE06 is HSE06's energy and levels on r²SCAN+rVV10's orbitals, without self-consistency. Each member is in the lowest form that was found to keep its phase and its dopants' depth, and their sites in those needn't be alike. r²SCAN+rVV10's segregation energies, against 4 estimated from annealed surfaces (Y in ZrO2 and Al2O3, Ca in MgO and Mg in Al2O3): 143% off on average (our mark is 50%), and 3 are too large in size; 4 of 4 have the right sign. This missed our marks. Their trends across dopants, and the solution energies, are unchecked. A search with twice the effort, from another seed, found a lower form, by over 0.05 eV a cell, in 3 of 35 of the dopants' depths that keep their phase. The largest gain was 1.05 eV a cell, or 70% of their mean solution energy."], "members": [{"member": "monoclinic (P2₁/c), (-111)", "r²SCAN+rVV10": -2.546, "r²SCAN": -2.586, "PBEsol": -2.435, "LDA": -2.483, "one-shot HSE06": -2.704}, {"member": "monoclinic (P2₁/c), (001)", "note": "Its record lists doubts. With the dopants in the second layer, the O vacancy has ended at or partly at the top face, so the values there include its own segregation.", "r²SCAN+rVV10": -2.097, "r²SCAN": -2.042, "PBEsol": -1.913, "LDA": -2.177, "one-shot HSE06": -1.99}, {"member": "polar orthorhombic (Pca2₁), (100)", "note": "Its record lists doubts.", "r²SCAN+rVV10": -2.063, "r²SCAN": -1.962, "PBEsol": -1.681, "LDA": -1.838, "one-shot HSE06": -1.796}, {"member": "tetragonal (P4₂/nmc), (101)", "note": "The film leaves its phase with the dopants in the middle, so no value here counts from that. The undoped film may have such a lower form too, whether or not its own record has found one, so this doesn't show that the dopants cause it.", "r²SCAN+rVV10": -2.019, "r²SCAN": -1.971, "PBEsol": -1.826, "LDA": -1.975, "one-shot HSE06": -1.938}], "agreement": {"margin": 0.03, "all methods": {"on_each_member's_sign": {"agree": 4, "disagree": 0}, "on_each_pair's_order": {"agree": 5, "disagree": 1}}, "r²SCAN against r²SCAN+rVV10": {"on_each_member's_sign": {"agree": 4, "disagree": 0}, "on_each_pair's_order": {"agree": 5, "disagree": 0, "too_close_to_tell": 1}, "mean_difference": 0.041, "mean_absolute_difference_as_percent_of_the_mean_size": 2.8, "mean_absolute_difference_in_changes_between_members_as_percent_of_their_mean_size": 26.6}, "PBEsol against r²SCAN+rVV10": {"on_each_member's_sign": {"agree": 4, "disagree": 0}, "on_each_pair's_order": {"agree": 5, "disagree": 1}, "mean_difference": 0.217, "mean_absolute_difference_as_percent_of_the_mean_size": 10.0, "mean_absolute_difference_in_changes_between_members_as_percent_of_their_mean_size": 50.9}, "LDA against r²SCAN+rVV10": {"on_each_member's_sign": {"agree": 4, "disagree": 0}, "on_each_pair's_order": {"agree": 5, "disagree": 1}, "mean_difference": 0.063, "mean_absolute_difference_as_percent_of_the_mean_size": 4.7, "mean_absolute_difference_in_changes_between_members_as_percent_of_their_mean_size": 57.8}, "one-shot HSE06 against r²SCAN+rVV10": {"on_each_member's_sign": {"agree": 4, "disagree": 0}, "on_each_pair's_order": {"agree": 5, "disagree": 1}, "mean_difference": 0.0742, "mean_absolute_difference_as_percent_of_the_mean_size": 7.0, "mean_absolute_difference_in_changes_between_members_as_percent_of_their_mean_size": 80.6}}}, {"quantity": "the solution energy in the middle, against the dopants' and the host's own compounds, in eV for each atom of the first-named dopant", "methods_and_checks": ["Single points, in VASP unless another code is named, on r²SCAN+rVV10 structures that the learned potential PET-MAD searched, at 0 K with static nuclei. One-shot HSE06 is HSE06's energy and levels on r²SCAN+rVV10's orbitals, without self-consistency. Each member is in the lowest form that was found to keep its phase and its dopants' depth, and their sites in those needn't be alike. r²SCAN+rVV10's segregation energies, against 4 estimated from annealed surfaces (Y in ZrO2 and Al2O3, Ca in MgO and Mg in Al2O3): 143% off on average (our mark is 50%), and 3 are too large in size; 4 of 4 have the right sign. This missed our marks. Their trends across dopants, and the solution energies, are unchecked. A search with twice the effort, from another seed, found a lower form, by over 0.05 eV a cell, in 3 of 35 of the dopants' depths that keep their phase. The largest gain was 1.05 eV a cell, or 70% of their mean solution energy."], "members": [{"member": "monoclinic (P2₁/c), (-111)", "r²SCAN+rVV10": 1.789, "r²SCAN": 1.803, "PBEsol": 1.607, "LDA": 1.572, "one-shot HSE06": 1.814}, {"member": "monoclinic (P2₁/c), (001)", "note": "Its record lists doubts. With the dopants in the second layer, the O vacancy has ended at or partly at the top face, so the values there include its own segregation.", "r²SCAN+rVV10": 1.362, "r²SCAN": 1.456, "PBEsol": 1.185, "LDA": 1.009, "one-shot HSE06": 1.5}, {"member": "polar orthorhombic (Pca2₁), (001), with 2 × (OH⁻ added on the polarisation's positive face and H⁺ added on its negative one)", "note": "Its record lists doubts. Its top is the polarisation's negative face.", "r²SCAN+rVV10": 0.462, "r²SCAN": 0.408, "PBEsol": 0.205, "LDA": 0.166, "one-shot HSE06": 0.277}, {"member": "polar orthorhombic (Pca2₁), (100)", "note": "Its record lists doubts.", "r²SCAN+rVV10": 1.516, "r²SCAN": 1.518, "PBEsol": 1.249, "LDA": 1.216, "one-shot HSE06": 1.545}, {"member": "tetragonal (P4₂/nmc), (101)", "note": "The film leaves its phase with the dopants in the middle, so no value here counts from that. The undoped film may have such a lower form too, whether or not its own record has found one, so this doesn't show that the dopants cause it."}], "agreement": {"margin": 0.03, "all methods": {"on_each_member's_sign": {"agree": 4, "disagree": 0}, "on_each_pair's_order": {"agree": 6, "disagree": 0}}, "r²SCAN against r²SCAN+rVV10": {"on_each_member's_sign": {"agree": 4, "disagree": 0}, "on_each_pair's_order": {"agree": 6, "disagree": 0}, "mean_difference": 0.014, "mean_absolute_difference_as_percent_of_the_mean_size": 3.2, "mean_absolute_difference_in_changes_between_members_as_percent_of_their_mean_size": 11.0}, "PBEsol against r²SCAN+rVV10": {"on_each_member's_sign": {"agree": 4, "disagree": 0}, "on_each_pair's_order": {"agree": 6, "disagree": 0}, "mean_difference": -0.221, "mean_absolute_difference_as_percent_of_the_mean_size": 17.2, "mean_absolute_difference_in_changes_between_members_as_percent_of_their_mean_size": 8.3}, "LDA against r²SCAN+rVV10": {"on_each_member's_sign": {"agree": 4, "disagree": 0}, "on_each_pair's_order": {"agree": 6, "disagree": 0}, "mean_difference": -0.292, "mean_absolute_difference_as_percent_of_the_mean_size": 22.7, "mean_absolute_difference_in_changes_between_members_as_percent_of_their_mean_size": 10.0}, "one-shot HSE06 against r²SCAN+rVV10": {"on_each_member's_sign": {"agree": 4, "disagree": 0}, "on_each_pair's_order": {"agree": 6, "disagree": 0}, "mean_difference": 0.00175, "mean_absolute_difference_as_percent_of_the_mean_size": 7.4, "mean_absolute_difference_in_changes_between_members_as_percent_of_their_mean_size": 23.5}}}, {"quantity": "the solution energy in the top layer, against the dopants' and the host's own compounds, in eV for each atom of the first-named dopant", "methods_and_checks": ["Single points, in VASP unless another code is named, on r²SCAN+rVV10 structures that the learned potential PET-MAD searched, at 0 K with static nuclei. One-shot HSE06 is HSE06's energy and levels on r²SCAN+rVV10's orbitals, without self-consistency. Each member is in the lowest form that was found to keep its phase and its dopants' depth, and their sites in those needn't be alike. r²SCAN+rVV10's segregation energies, against 4 estimated from annealed surfaces (Y in ZrO2 and Al2O3, Ca in MgO and Mg in Al2O3): 143% off on average (our mark is 50%), and 3 are too large in size; 4 of 4 have the right sign. This missed our marks. Their trends across dopants, and the solution energies, are unchecked. A search with twice the effort, from another seed, found a lower form, by over 0.05 eV a cell, in 3 of 35 of the dopants' depths that keep their phase. The largest gain was 1.05 eV a cell, or 70% of their mean solution energy."], "members": [{"member": "monoclinic (P2₁/c), (-111)", "r²SCAN+rVV10": -1.103, "r²SCAN": -1.089, "PBEsol": -1.136, "LDA": -1.238, "one-shot HSE06": -1.161}, {"member": "monoclinic (P2₁/c), (001)", "note": "Its record lists doubts. With the dopants in the second layer, the O vacancy has ended at or partly at the top face, so the values there include its own segregation.", "r²SCAN+rVV10": -1.544, "r²SCAN": -1.452, "PBEsol": -1.463, "LDA": -1.775, "one-shot HSE06": -1.401}, {"member": "polar orthorhombic (Pca2₁), (001), with 2 × (OH⁻ added on the polarisation's positive face and H⁺ added on its negative one)", "note": "Its record lists doubts. Its top is the polarisation's negative face.", "r²SCAN+rVV10": -2.01, "r²SCAN": -2.008, "PBEsol": -2.012, "LDA": -2.153, "one-shot HSE06": -2.087}, {"member": "polar orthorhombic (Pca2₁), (100)", "note": "Its record lists doubts.", "r²SCAN+rVV10": -1.162, "r²SCAN": -1.079, "PBEsol": -1.21, "LDA": -1.478, "one-shot HSE06": -1.124}, {"member": "tetragonal (P4₂/nmc), (101)", "note": "The film leaves its phase with the dopants in the middle, so no value here counts from that. The undoped film may have such a lower form too, whether or not its own record has found one, so this doesn't show that the dopants cause it.", "r²SCAN+rVV10": -1.755, "r²SCAN": -1.78, "PBEsol": -1.838, "LDA": -1.939, "one-shot HSE06": -1.942}], "agreement": {"margin": 0.03, "all methods": {"on_each_member's_sign": {"agree": 5, "disagree": 0}, "on_each_pair's_order": {"agree": 9, "disagree": 1}}, "r²SCAN against r²SCAN+rVV10": {"on_each_member's_sign": {"agree": 5, "disagree": 0}, "on_each_pair's_order": {"agree": 9, "disagree": 0, "too_close_to_tell": 1}, "mean_difference": 0.0332, "mean_absolute_difference_as_percent_of_the_mean_size": 2.9, "mean_absolute_difference_in_changes_between_members_as_percent_of_their_mean_size": 13.1}, "PBEsol against r²SCAN+rVV10": {"on_each_member's_sign": {"agree": 5, "disagree": 0}, "on_each_pair's_order": {"agree": 10, "disagree": 0}, "mean_difference": -0.017, "mean_absolute_difference_as_percent_of_the_mean_size": 3.3, "mean_absolute_difference_in_changes_between_members_as_percent_of_their_mean_size": 15.5}, "LDA against r²SCAN+rVV10": {"on_each_member's_sign": {"agree": 5, "disagree": 0}, "on_each_pair's_order": {"agree": 10, "disagree": 0}, "mean_difference": -0.202, "mean_absolute_difference_as_percent_of_the_mean_size": 13.3, "mean_absolute_difference_in_changes_between_members_as_percent_of_their_mean_size": 18.7}, "one-shot HSE06 against r²SCAN+rVV10": {"on_each_member's_sign": {"agree": 5, "disagree": 0}, "on_each_pair's_order": {"agree": 9, "disagree": 1}, "mean_difference": -0.0282, "mean_absolute_difference_as_percent_of_the_mean_size": 6.6, "mean_absolute_difference_in_changes_between_members_as_percent_of_their_mean_size": 32.2}}}, {"quantity": "the change in the top's vacuum level over the bottom's, with the dopants in the top layer, in eV", "methods_and_checks": [{"for": ["monoclinic (P2₁/c), (-111)", "monoclinic (P2₁/c), (001)", "polar orthorhombic (Pca2₁), (100)", "tetragonal (P4₂/nmc), (101)"], "about": "Single points, in VASP unless another code is named, on r²SCAN+rVV10 structures that the learned potential PET-MAD searched, at 0 K with static nuclei. One-shot HSE06 is HSE06's energy and levels on r²SCAN+rVV10's orbitals, without self-consistency. Each member is in the lowest form that was found to keep its phase and its dopants' depth, and their sites in those needn't be alike. It hasn't been checked against measurements. A search with twice the effort, from another seed, found a lower form, by over 0.05 eV a cell, in 3 of 35 of the dopants' depths that keep their phase. The largest gain was 1.05 eV a cell, or 70% of their mean solution energy. A doped film often has several nearly tied forms, and which is lowest can change the vacuum's step by 1 eV, or as much as its whole size."}, {"for": ["polar orthorhombic (Pca2₁), (001), with 2 × (OH⁻ added on the polarisation's positive face and H⁺ added on its negative one)"], "about": "Single points, in VASP unless another code is named, on r²SCAN+rVV10 structures that the learned potential PET-MAD searched, at 0 K with static nuclei. One-shot HSE06 is HSE06's energy and levels on r²SCAN+rVV10's orbitals, without self-consistency. Each member is in the lowest form that was found to keep its phase and its dopants' depth, and their sites in those needn't be alike. It hasn't been checked against measurements. A search with twice the effort, from another seed, found a lower form, by over 0.05 eV a cell, in 3 of 35 of the dopants' depths that keep their phase. The largest gain was 1.05 eV a cell, or 70% of their mean solution energy. With hydrogen on the faces, the levels depend on which of several nearly tied arrangements is lowest. In 33 of our first 94 watered films with several forms, those within 0.1 eV of each other differed by over 0.5 eV in the vacuum's step, and by up to 1.9 eV, or 30% of an ionisation energy. A doped film often has several nearly tied forms, and which is lowest can change the vacuum's step by 1 eV, or as much as its whole size."}], "members": [{"member": "monoclinic (P2₁/c), (-111)", "r²SCAN+rVV10": -1.75, "r²SCAN": -1.76, "PBEsol": -1.7, "LDA": -1.71}, {"member": "monoclinic (P2₁/c), (001)", "note": "Its record lists doubts. With the dopants in the second layer, the O vacancy has ended at or partly at the top face, so the values there include its own segregation. "}, {"member": "polar orthorhombic (Pca2₁), (001), with 2 × (OH⁻ added on the polarisation's positive face and H⁺ added on its negative one)", "note": "Its record lists doubts. Its top is the polarisation's negative face.", "r²SCAN+rVV10": 0.57, "r²SCAN": 0.57, "PBEsol": 0.55, "LDA": 0.58}, {"member": "polar orthorhombic (Pca2₁), (100)", "note": "Its record lists doubts.", "r²SCAN+rVV10": -1.75, "r²SCAN": -1.75, "PBEsol": -1.67, "LDA": -1.67}, {"member": "tetragonal (P4₂/nmc), (101)", "note": "The film leaves its phase with the dopants in the middle, so no value here counts from that. The undoped film may have such a lower form too, whether or not its own record has found one, so this doesn't show that the dopants cause it.", "r²SCAN+rVV10": -1.24, "r²SCAN": -1.24, "PBEsol": -1.21, "LDA": -1.22}]}]}